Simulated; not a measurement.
{"series": "A free film of monoclinic (P2₁/c) Hf0.5Zr0.5O2 with (-111) faces, 8 layers of cations thick, at its crystal's own lattice, with both faces ended alike", "what_changes": "the ending", "about": "These values are gathered from the members' own records, and the series may have further members that aren't given here. A pair of members is compared in the methods that have both. The methods disagree on it if two put it in opposite orders, each by more than any stated margin, and it's otherwise too close to tell if one is within that margin. Signs are counted likewise. A percentage is null where the mean size is within the margin. Agreement between methods doesn't show that they're right.", "quantities": [{"quantity": "the film's gap, in eV", "methods_and_checks": [{"for": ["bare"], "about": "Single points, in VASP unless another code is named, on r²SCAN+rVV10 structures that the learned potential PET-MAD searched, at 0 K with static nuclei. One-shot HSE06 is HSE06's energy and levels on r²SCAN+rVV10's orbitals, without self-consistency. The crystals' ionisation energies in HSE06, one-shot or self-consistent, against 9 from photoemission on oxides and GaN: 7% off on average (our mark is 10%), and 3 are too large in size; the changes between them are 71% off (mark 50%), and 24 of 27 go the right way. This missed our marks. A search with twice the effort, from another seed, found a lower form, by over 0.02 J/m², in 0 of 40 bare films that keep their phase. The largest gain was 0.00 J/m², or 0% of their mean surface energy. The records give the forms so found, but a film with no such start may have missed as much. One-shot gaps are wider than self-consistent ones by 10% in TiO2, 32% in CeO2, and within 5% of them in our other compounds that had both."}, {"for": ["4 × (H2O taken up) on each face"], "about": "Single points, in VASP unless another code is named, on r²SCAN+rVV10 structures that the learned potential PET-MAD searched, at 0 K with static nuclei. One-shot HSE06 is HSE06's energy and levels on r²SCAN+rVV10's orbitals, without self-consistency. The crystals' ionisation energies in HSE06, one-shot or self-consistent, against 9 from photoemission on oxides and GaN: 7% off on average (our mark is 10%), and 3 are too large in size; the changes between them are 71% off (mark 50%), and 24 of 27 go the right way. This missed our marks. A search with twice the effort, from another seed, found a lower form, by over 0.02 J/m², in 3 of 34 films with an ending or moved ions that keep their phase. The largest gain was 0.09 J/m², or 8% of their mean surface energy. The records give the forms so found, but a film with no such start may have missed as much. With hydrogen on the faces, the levels depend on which of several nearly tied arrangements is lowest. In 33 of our first 94 watered films with several forms, those within 0.1 eV of each other differed by over 0.5 eV in the vacuum's step, and by up to 1.9 eV, or 30% of an ionisation energy. One-shot gaps are wider than self-consistent ones by 10% in TiO2, 32% in CeO2, and within 5% of them in our other compounds that had both."}, {"for": ["4 × (O replaced by 2 F) on each face"], "about": "Single points, in VASP unless another code is named, on r²SCAN+rVV10 structures that the learned potential PET-MAD searched, at 0 K with static nuclei. One-shot HSE06 is HSE06's energy and levels on r²SCAN+rVV10's orbitals, without self-consistency. The crystals' ionisation energies in HSE06, one-shot or self-consistent, against 9 from photoemission on oxides and GaN: 7% off on average (our mark is 10%), and 3 are too large in size; the changes between them are 71% off (mark 50%), and 24 of 27 go the right way. This missed our marks. A search with twice the effort, from another seed, found a lower form, by over 0.02 J/m², in 3 of 34 films with an ending or moved ions that keep their phase. The largest gain was 0.09 J/m², or 8% of their mean surface energy. The records give the forms so found, but a film with no such start may have missed as much. One-shot gaps are wider than self-consistent ones by 10% in TiO2, 32% in CeO2, and within 5% of them in our other compounds that had both."}], "members": [{"member": "bare", "r²SCAN+rVV10": 3.9, "one-shot HSE06": 5.1}, {"member": "4 × (H2O taken up) on each face", "note": "Some of its molecules are on no cation, and its levels depend on how those are turned, so they aren't compared."}, {"member": "4 × (O replaced by 2 F) on each face", "r²SCAN+rVV10": 4.31, "one-shot HSE06": 5.49}], "agreement": {"margin": 0.05, "one-shot HSE06 against r²SCAN+rVV10": {"on_each_member's_sign": {"agree": 2, "disagree": 0}, "on_each_pair's_order": {"agree": 1, "disagree": 0}, "mean_difference": 1.19, "mean_absolute_difference_as_percent_of_the_mean_size": 29.0, "mean_absolute_difference_in_changes_between_members_as_percent_of_their_mean_size": 4.9}}}, {"quantity": "the crystal's ionisation energy through the film's faces, as their mean, in eV", "methods_and_checks": [{"for": ["bare"], "about": "Single points, in VASP unless another code is named, on r²SCAN+rVV10 structures that the learned potential PET-MAD searched, at 0 K with static nuclei. One-shot HSE06 is HSE06's energy and levels on r²SCAN+rVV10's orbitals, without self-consistency. The crystals' ionisation energies in HSE06, one-shot or self-consistent, against 9 from photoemission on oxides and GaN: 7% off on average (our mark is 10%), and 3 are too large in size; the changes between them are 71% off (mark 50%), and 24 of 27 go the right way. This missed our marks. A search with twice the effort, from another seed, found a lower form, by over 0.02 J/m², in 0 of 40 bare films that keep their phase. The largest gain was 0.00 J/m², or 0% of their mean surface energy. The records give the forms so found, but a film with no such start may have missed as much. One-shot gaps are wider than self-consistent ones by 10% in TiO2, 32% in CeO2, and within 5% of them in our other compounds that had both."}, {"for": ["4 × (H2O taken up) on each face"], "about": "Single points, in VASP unless another code is named, on r²SCAN+rVV10 structures that the learned potential PET-MAD searched, at 0 K with static nuclei. One-shot HSE06 is HSE06's energy and levels on r²SCAN+rVV10's orbitals, without self-consistency. The crystals' ionisation energies in HSE06, one-shot or self-consistent, against 9 from photoemission on oxides and GaN: 7% off on average (our mark is 10%), and 3 are too large in size; the changes between them are 71% off (mark 50%), and 24 of 27 go the right way. This missed our marks. A search with twice the effort, from another seed, found a lower form, by over 0.02 J/m², in 3 of 34 films with an ending or moved ions that keep their phase. The largest gain was 0.09 J/m², or 8% of their mean surface energy. The records give the forms so found, but a film with no such start may have missed as much. With hydrogen on the faces, the levels depend on which of several nearly tied arrangements is lowest. In 33 of our first 94 watered films with several forms, those within 0.1 eV of each other differed by over 0.5 eV in the vacuum's step, and by up to 1.9 eV, or 30% of an ionisation energy. One-shot gaps are wider than self-consistent ones by 10% in TiO2, 32% in CeO2, and within 5% of them in our other compounds that had both."}, {"for": ["4 × (O replaced by 2 F) on each face"], "about": "Single points, in VASP unless another code is named, on r²SCAN+rVV10 structures that the learned potential PET-MAD searched, at 0 K with static nuclei. One-shot HSE06 is HSE06's energy and levels on r²SCAN+rVV10's orbitals, without self-consistency. The crystals' ionisation energies in HSE06, one-shot or self-consistent, against 9 from photoemission on oxides and GaN: 7% off on average (our mark is 10%), and 3 are too large in size; the changes between them are 71% off (mark 50%), and 24 of 27 go the right way. This missed our marks. A search with twice the effort, from another seed, found a lower form, by over 0.02 J/m², in 3 of 34 films with an ending or moved ions that keep their phase. The largest gain was 0.09 J/m², or 8% of their mean surface energy. The records give the forms so found, but a film with no such start may have missed as much. One-shot gaps are wider than self-consistent ones by 10% in TiO2, 32% in CeO2, and within 5% of them in our other compounds that had both."}], "members": [{"member": "bare", "r²SCAN+rVV10": 7.22, "one-shot HSE06": 7.95}, {"member": "4 × (H2O taken up) on each face", "note": "Some of its molecules are on no cation, and its levels depend on how those are turned, so they aren't compared."}, {"member": "4 × (O replaced by 2 F) on each face", "r²SCAN+rVV10": 9.59, "one-shot HSE06": 10.32}], "agreement": {"margin": 0.05, "one-shot HSE06 against r²SCAN+rVV10": {"on_each_member's_sign": {"agree": 2, "disagree": 0}, "on_each_pair's_order": {"agree": 1, "disagree": 0}, "mean_difference": 0.73, "mean_absolute_difference_as_percent_of_the_mean_size": 8.7, "mean_absolute_difference_in_changes_between_members_as_percent_of_their_mean_size": 0.0}}}, {"quantity": "the mean surface stress, in N/m", "methods_and_checks": [{"for": ["bare"], "about": "Single points, in VASP unless another code is named, on r²SCAN+rVV10 structures that the learned potential PET-MAD searched, at 0 K with static nuclei. One-shot HSE06 is HSE06's energy and levels on r²SCAN+rVV10's orbitals, without self-consistency. It hasn't been checked against measurements. A search with twice the effort, from another seed, found a lower form, by over 0.02 J/m², in 0 of 40 bare films that keep their phase. The largest gain was 0.00 J/m², or 0% of their mean surface energy. The records give the forms so found, but a film with no such start may have missed as much."}, {"for": ["4 × (H2O taken up) on each face", "4 × (O replaced by 2 F) on each face"], "about": "Single points, in VASP unless another code is named, on r²SCAN+rVV10 structures that the learned potential PET-MAD searched, at 0 K with static nuclei. One-shot HSE06 is HSE06's energy and levels on r²SCAN+rVV10's orbitals, without self-consistency. It hasn't been checked against measurements. A search with twice the effort, from another seed, found a lower form, by over 0.02 J/m², in 3 of 34 films with an ending or moved ions that keep their phase. The largest gain was 0.09 J/m², or 8% of their mean surface energy. The records give the forms so found, but a film with no such start may have missed as much."}], "members": [{"member": "bare", "r²SCAN+rVV10": 3.02}, {"member": "4 × (H2O taken up) on each face", "note": "Some of its molecules are on no cation, and its levels depend on how those are turned, so they aren't compared.", "r²SCAN+rVV10": 1.43}, {"member": "4 × (O replaced by 2 F) on each face", "r²SCAN+rVV10": -1.0}]}]}